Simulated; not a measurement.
{"formula": "MgF2", "space_group": "P4_2/mnm", "property": "point defect", "of": {"defect": "Zn on Mg's site"}, "method": {"name": "r²SCAN supercell at one k-point, searched from several starting structures in PBEsol, relaxed in VASP, given its energies by single points in our DFT code, corrected for its size, and set against HSE06's band edges", "program": "VASP 6.6.1 for the supercells' structures, with our DFT code for their energies, our DFT code for the band edges and the permittivity, and pydefect 0.10.1 for the correction", "known_error": "This sort of defect wasn't checked systematically, but donors' levels deeper than 0.1 eV were 0.4 eV from measured ones on average, and anion vacancies' 0.6 eV, and localised holes were up to 0.8 eV too deep; formation energies were 0.5 eV off for Schottky and Frenkel pairs, nearly all in halides, and a like calculation of neutral oxygen vacancies was 0.8 eV off. All those tests but the oxygen vacancies' had VASP's energies for the supercells, and not our DFT code's. The cells weren't relaxed again in our DFT code, which would usually change the energies only slightly. A capture's relaxation and emission peak are more sensitive to that."}, "notes": ["Charges from +2 to −2 were calculated, in a supercell of 78 atoms whose images lie 9.7 Å apart. There, at one mean-value k-point, away from Γ, VASP relaxed 16 defect structures with PBEsol, and then, with r²SCAN, the best at each charge that the defect held. A relaxation stops, often at its first step in the second functional, once it is predicted to gain under 4 meV more in the first or 8 meV in the second, and that gain is counted. One that runs out of steps may have up to 50 meV left. The size correction (after Kumagai and Oba) uses a static permittivity of 4.6 to 5.4 by axis.", "The remaining notes are on the crystal's structure and ground state.", "The gap of a halide in r²SCAN is typically 25 to 35% too narrow, by our tests."], "caution": "Some of these results are doubtful; see the notes after them.", "structure": {"cell": {"a": 4.622, "c": 3.046}, "sites": [["Mg", "2a", 0, 0, 0], ["F", "4f", 0.303, 0.303, 0]], "relaxed_in": "r²SCAN", "starting_structure": "a calculated one from the Materials Project"}, "values": {"host_band_gap_eV": 9.47, "stable_charges": [1, 0, -2], "transition_levels": [{"charges": "+1/0", "above_valence_band_eV": 2.16, "below_conduction_band_eV": 7.31, "kind": "hole localised at the defect"}, {"charges": "0/-2", "above_valence_band_eV": 9.24, "below_conduction_band_eV": 0.23}], "formation_energy_with_fermi_level_at_valence_band_top_eV": {"+1": -2.14, "0": 0.02, "-1": 9.44, "-2": 18.51}, "formation_energy_with_fermi_level_in_mid_gap_eV": 0.02, "growth_for_these_energies": {"favours_the_defect": "most", "chemical_potentials_from_elements_at_0_K_eV": {"Zn": 0.0, "Mg": -3.73}, "in_equilibrium_with": ["solid ZnF₂ from the Materials Project"]}, "unpaired_electrons": {"+1": 1, "0": 0, "-2": 0}, "capture_of_a_carrier": {"charge_before": 1, "captures": "electron", "zero_phonon_line_eV": 7.31, "relaxation_energy_eV": 1.76, "mean_phonon_energy_meV": 67, "huang_rhys_factor": 26.4, "classical_barrier_to_nonradiative_capture_eV": 4.36, "emission_peak_if_radiative_eV": 5.55, "emission_width_at_300_K_eV": 0.87}}, "ground_state": {"method": "r²SCAN", "program": "our DFT code", "energy_above_hull_meV_per_atom": 0, "magnetic_order": "none"}, "notes_on_the_results": {"notes": ["Aligned by the mean electrostatic potential, HSE06's valence-band top lies 1.12 eV below r²SCAN's, and its conduction-band bottom 0.31 eV above r²SCAN's, whose gap is 8.04 eV with the supercell's settings. Unless it is said below, a deep level stays put while those edges move, so its depth changes by that edge's shift.", "The formation energies and levels are from single points in our DFT code with r²SCAN, at the same k-point, on the structures that VASP relaxed: the perfect cell's and the defect's at charges of 0, −1 and −2, and also as the trapped hole distorts it. The elements' energies are our DFT code's too, as the chemical potentials are. The structures, the spins, the orbitals that decide which states count and the relaxation that follows a capture are VASP's. So are r²SCAN's own gap and band edges above, and the energy by which the perfect crystal traps a carrier, which therefore compares only roughly with the energies here.", "At the level (+1/0) the hole is localised on a single Zn (one with 6 F neighbours). Its energy is taken from the orbital that it empties, in the distorted cell with that orbital filled, since r²SCAN would spread it out, and moves with the valence-band top from r²SCAN to HSE06. The level (0/−2) takes more than one electron at once (negative U), and there the charge −1 lies 0.18 eV higher.", "At a charge of 0, it has 6 F at 2.01 to 2.04 Å, where Mg had 6 F at 1.99 Å. At a charge of −2, it has 6 F at 2.26 to 2.73 Å, where Mg had 6 F at 1.99 Å, and lies 0.8 Å off the site, and 2 F atoms have moved 0.8 Å away from the defect's site. At a charge of +1 the defect has the localised hole. 63% of its orbital is on one Zn, with 35% in all on four F nearby. The Zn's 6 bonds to F, of 2.01 to 2.04 Å, shorten by between 0.02 and 0.17 Å.", "At a charge of +1 the defect can capture an electron from the conduction-band bottom, which frees 7.31 eV. The atoms then move, by 1.7 amu^½ Å in mass-weighted distance, and give 1.76 eV to phonons, so the emission peaks at 5.55 eV. Of that relaxation, 0.67 eV is the correction for the cell's size, mostly for the ions' polarisation beyond it. The motion and its forces are only those within the cell. By the forces that set off that motion, the phonons' mean energy is 67 meV, and so the Huang–Rhys factor is 26. That makes the band 0.81 eV wide at half its height in the cold, and 0.87 eV at 300 K. The two states' parabolas cross 4.4 eV up, which is the classical barrier to capture without light. Any error in HSE06's gap passes into these energies. Stiff modes rule the phonons' mean energy, so the Huang–Rhys factor is a lower bound. In our tests in GaN, this method's emission peaks were 0.15 to 0.9 eV too low.", "That near the conduction-band bottom, and at so high a charge, (0/−2) may not lie in the gap at all, given the error of the correction for the cell's size.", "By this method a hole also traps itself in the perfect crystal, by 1.42 eV, so no more than the rest of its depth binds it to the defect.", "F₂ is taken as no richer than at 1000 K and 1 bar, and all else is at 0 K. With the Fermi level less than 2.14 eV above the valence-band top, or less than 0.22 eV below the conduction-band bottom, its energy is below zero, so it would form until it had pushed the Fermi level back.", "The level (0/−2) lies inside r²SCAN's own conduction band, and would leave the gap if it moved with that edge to HSE06's. An electron that might trap itself beside it wasn't sought. Only the nearest neighbours are listed, so longer bonds may be left out. HSE06 often makes so wide a gap too narrow, by a few tenths of an eV or, in the widest, by over 2 eV, so levels may lie further from one edge or both than is given, and one just inside the true gap may be missed. The edges' error also passes into the formation energies of charged states, and of those with a shallow or localised carrier.", "The remaining notes are on the crystal's structure and ground state.", "The crystal's relaxation began in space group Pnnm with 6 atoms in the primitive cell, and ended within 0.03 Å of the higher symmetry of space group P4_2/mnm."]}, "run_times": {"this_property": ["Our DFT code, r²SCAN single point, 6 runs: from 4 s (6 atoms, 128 k-points) to 32 s (78 atoms, 1 k-point, spin-polarised, charged cell) on 4 vCPUs, summing to 1.8 min.", "Our DFT code, HSE06 single point with band energies (6 atoms, 108 k-points, bands at 2 k-points): 10 s on 16 vCPUs (AMD EPYC).", "Our DFT code, r²SCAN single point with band energies, 2 runs (6 atoms, 490 k-points): 6 s (bands at 23 k-points) and 8 s (bands at 4 k-points) on 4 vCPUs.", "Our DFT code, r²SCAN DFPT Γ-point phonons, permittivity and Born charges with their ground state (6 atoms, 128 k-points, further k-points of its own for the field's response): 13 s on 4 vCPUs (AMD EPYC).", "pydefect, finite-size charge corrections, 22 runs: 2 to 4 s each on 4 vCPUs (AMD EPYC), summing to 54 s.", "Its runs, timed or not, include those on the perfect crystal, and any on an element, but not those behind its hull of competing phases."]}}